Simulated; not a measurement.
{"series": "On fluorides and fluorinated surfaces, TiCl₄ hands one Cl to a metal atom, and leaves with one of the surface's halogen atoms", "what_changes": "the surface", "about": "These values are gathered from the members' own records, and the series may have further members that aren't given here. A pair of members is compared in the methods that have both. The methods disagree on it if two put it in opposite orders, each by more than any stated margin, and it's otherwise too close to tell if one is within that margin. Signs are counted likewise. A percentage is null where the mean size is within the margin. Agreement between methods doesn't show that they're right.", "quantities": [{"quantity": "the barrier from the lowest earlier minimum on the surface to the saddle, in eV", "methods_and_checks": ["A model of a step in thermal atomic layer etching. Materials and reagents are varied systematically, so this pair needn't be a known or workable etch. A star marks what is bound to the surface. Each gas is the one written molecule, though some would condense or form dimers, as those of Al and Ga do strongly. Plane-wave PAW DFT on slabs in the DFT code, with no zero-point terms. A learned potential proposed the structures, r²SCAN+rVV10 converged them, and any other method is a single point on those. This sort missed our check against the temperatures at which chlorosilanes begin to exchange Cl for F on fluoride powders, which tests only an order. Over 14 cases, the path's highest point over the free reagent in r²SCAN+rVV10 put 16 of 22 like pairs (73%) in the measured order, where the mark was 75% and chance gives 50%. No other reagent or sort of surface was tested. Si(CH₃)₄, which doesn't react, lay above SiCl₄ on 5 of the 5 fluorides that have both values, where the mark was 5 of 6. No single step's measured barrier was found. RPBE has no dispersion term, so can put a state that dispersion binds, as it does a large adsorbed molecule, far too high. The methods' agreement is therefore also counted without it. On bare oxides alone, it found a lower one in 4 of 7. "], "members": [{"member": "CaF₂(111)", "note": "F* + TiCl₄ → Cl* + TiFCl₃. Ti goes to a bridging F of the same Ca atom. The Ti–F bond is already made at the path's start, and its forming may have a barrier. In r²SCAN+rVV10 this path's own products lie 0.2 eV above the saddle. Its own record lists a doubt. Its saddle is very loose, or another motion's. ", "r²SCAN+rVV10": 0.5, "HSE06-D3(BJ)": 0.45, "rev-vdW-DF2": 0.48, "RPBE": 0.38, "ωB97M-V": 0.51}, {"member": "CdF₂(111)", "note": "F* + TiCl₄ → Cl* + TiFCl₃. Ti goes to a bridging F of the same Cd atom. The Ti–F bond is already made at the path's start, and its forming may have a barrier. In r²SCAN+rVV10 this path's own products lie 0.1 eV above the saddle. No path was converged up to one of its minima, so a higher saddle may lie there. Its own record lists a doubt.", "r²SCAN+rVV10": 0.56, "HSE06-D3(BJ)": 0.64, "rev-vdW-DF2": 0.5, "RPBE": 0.42, "ωB97M-V": 0.53}, {"member": "GaF₃(01-12) at its fivefold site", "note": "F* + TiCl₄ → Cl* + TiFCl₃. Ti goes to a terminal F that isn't bonded to that Ga atom. Once the gas had left, the ligand moved to another atom. The path rises with no saddle."}, {"member": "GaF₃(01-12) at its sixfold site", "note": "F* + TiCl₄ → Cl* + TiFCl₃. Ti goes to a terminal F of the same Ga atom. The Ti–F bond is already made at the path's start, and its forming may have a barrier. In r²SCAN+rVV10 this path's own products lie 0.5 eV above the saddle. No path was converged up to one of its minima, so a higher saddle may lie there. Its path's highest saddle is another motion's."}, {"member": "GaF₃(01-12) with one added GaF₃ unit", "note": "No reliable value was found."}, {"member": "GaN(0001), with three F for every four top Ga atoms", "note": "F* + TiCl₄ → Cl* + TiFCl₃. Ti goes to a bridging F of the same Ga atom. The Ti–F bond is already made at the path's start, and its forming may have a barrier. The path starts after a move of one of the surface's F, whose barrier is unknown. In r²SCAN+rVV10 this path's own products lie 1.4 eV above the saddle. DFT also followed a path whose top lies 0.40 eV lower. No path was converged up to one of its minima, so a higher saddle may lie there. In r²SCAN+rVV10 another proposed path, which wasn't followed, has a saddle 0.4 eV lower. Its path's highest saddle is another motion's."}, {"member": "HfF₄(100)", "note": "F* + TiCl₄ → Cl* + TiFCl₃. Ti goes to a terminal F of the same Hf atom. The Ti–F bond is already made at the path's start, and its forming may have a barrier. In r²SCAN+rVV10 this path's own products lie 0.6 eV above the saddle. Its own record lists a doubt. Its saddle is very loose, or another motion's.", "r²SCAN+rVV10": 0.44, "HSE06-D3(BJ)": 0.41, "rev-vdW-DF2": 0.35, "RPBE": 0.26, "ωB97M-V": 0.4}, {"member": "HfF₄(100) with one added HfF₄ unit", "note": "F* + TiCl₄ → Cl* + TiFCl₃. Ti goes to a terminal F of the same Hf atom. The Ti–F bond is already made at the path's start, and its forming may have a barrier. In r²SCAN+rVV10 this path's own products lie 1.0 eV above the saddle. Its starting surface lies 0.1 eV above its lowest form.", "r²SCAN+rVV10": 0.17, "HSE06-D3(BJ)": 0.07, "rev-vdW-DF2": 0.1, "RPBE": -0.12, "ωB97M-V": 0.16}, {"member": "InF₃(01-12)", "note": "F* + TiCl₄ → Cl* + TiFCl₃. Ti goes to a bridging F that isn't bonded to that In atom. No path was converged up to one of its minima, so a higher saddle may lie there. In r²SCAN+rVV10 another proposed path, which the kept run didn't follow, has a saddle 1.0 eV lower. Its path's highest saddle is another motion's."}, {"member": "LaF₃(0001)", "note": "F* + TiCl₄ → Cl* + TiFCl₃. Ti goes to a bridging F of the same La atom. The Ti–F bond is already made at the path's start, and its forming may have a barrier. The path starts after a move of one of the surface's F, whose barrier is unknown. In r²SCAN+rVV10 this path's own products lie 0.5 eV above the saddle. Its own record lists a doubt. Its saddle is very loose, or another motion's.", "r²SCAN+rVV10": 0.43, "HSE06-D3(BJ)": 0.34, "rev-vdW-DF2": 0.42, "RPBE": 0.34, "ωB97M-V": 0.41}, {"member": "LiF(100)", "note": "F* + TiCl₄ → Cl* + TiFCl₃. Ti goes to a bridging F of the same Li atom. Another pose relaxed to a reacted state, so there may be an easier way. In r²SCAN+rVV10 this path's own products lie 0.5 eV above the saddle. Only a part of the step has a saddle."}, {"member": "MgF₂(110)", "note": "F* + TiCl₄ → Cl* + TiFCl₃. Ti goes to a bridging F that isn't bonded to that Mg atom. Once the gas had left, the ligand moved to another atom. The path rises with no saddle."}, {"member": "ScF₃(100) at its fivefold site", "note": "F* + TiCl₄ → Cl* + TiFCl₃. Ti goes to a terminal F that isn't bonded to that Sc atom. The Ti–F bond is already made at the path's start, and its forming may have a barrier. In r²SCAN+rVV10 this path's own products lie 0.8 eV above the saddle.", "r²SCAN+rVV10": 0.79, "HSE06-D3(BJ)": 0.73, "rev-vdW-DF2": 0.63, "RPBE": 0.35, "ωB97M-V": 0.79}, {"member": "ScF₃(100) at its sixfold site", "note": "F* + TiCl₄ → Cl* + TiFCl₃. Ti goes to a terminal F of the same Sc atom. The Ti–F bond is already made at the path's start, and its forming may have a barrier. In r²SCAN+rVV10 this path's own products lie 0.8 eV above the saddle. No path was converged up to one of its minima, so a higher saddle may lie there. Its own record lists a doubt.", "r²SCAN+rVV10": 0.79, "HSE06-D3(BJ)": 0.74, "rev-vdW-DF2": 0.63, "RPBE": 0.35, "ωB97M-V": 0.79}, {"member": "SnF₄(001)", "note": "F* + TiCl₄ → Cl* + TiFCl₃. Ti goes to a terminal F of the same Sn atom.", "r²SCAN+rVV10": 0.3, "HSE06-D3(BJ)": 0.36, "rev-vdW-DF2": 0.27, "RPBE": 0.41, "ωB97M-V": 0.34}, {"member": "YF₃(010)", "note": "F* + TiCl₄ → Cl* + TiFCl₃. Ti goes to a bridging F of the same Y atom. The Ti–F bond is already made at the path's start, and its forming may have a barrier. In r²SCAN+rVV10 this path's own products lie 0.4 eV above the saddle. Its own record lists a doubt. Its saddle is very loose, or another motion's.", "r²SCAN+rVV10": 0.54, "HSE06-D3(BJ)": 0.46, "rev-vdW-DF2": 0.48, "RPBE": 0.28, "ωB97M-V": 0.56}, {"member": "ZnF₂(110)", "note": "F* + TiCl₄ → Cl* + TiFCl₃. Ti goes to a bridging F of the same Zn atom. The path's last stretch only trades one F for another, and may not be needed. In r²SCAN+rVV10 this path's own products lie 0.6 eV above the saddle. In r²SCAN+rVV10 another proposed path, which the kept run didn't follow, has a saddle 0.5 eV lower. Its path's highest saddle is another motion's."}, {"member": "ZnF₂(110) with one added ZnF₂ unit", "note": "F* + TiCl₄ → Cl* + TiFCl₃. Ti goes to a bridging F of the same Zn atom. The Ti–F bond is already made at the path's start, and its forming may have a barrier. In r²SCAN+rVV10 this path's own products lie 1.0 eV above the saddle. In r²SCAN+rVV10 another proposed path, which wasn't followed, has a saddle 0.4 eV lower. Its path's highest saddle is another motion's."}, {"member": "amorphous AlF₃", "note": "F* + TiCl₄ → Cl* + TiFCl₃. Ti goes to a terminal F of the same Al atom. In r²SCAN+rVV10 this path's own products lie 0.2 eV above the saddle. Its own record lists a doubt. It counts from the gas bound at another site.", "r²SCAN+rVV10": 0.75, "HSE06-D3(BJ)": 0.78, "rev-vdW-DF2": 0.71, "RPBE": 0.53, "ωB97M-V": 0.7}, {"member": "amorphous AlOF", "note": "F* + TiCl₄ → Cl* + TiFCl₃. Ti goes to a terminal F that isn't bonded to that Al atom. The Ti–F bond is already made at the path's start, and its forming may have a barrier. In r²SCAN+rVV10 this path's own products lie 1.1 eV above the saddle. DFT also followed a path whose top lies 0.16 eV lower. Its path ends far above the lowest product."}, {"member": "amorphous Al₂O₃ with 7.2 F per nm²", "note": "No reliable value was found."}, {"member": "amorphous GaF₃", "note": "F* + TiCl₄ → Cl* + TiFCl₃. Ti goes to a terminal F of the same Ga atom. The Ti–F bond is already made at the path's start, and its forming may have a barrier. In r²SCAN+rVV10 this path's own products lie 0.6 eV above the saddle. Its path's highest saddle is another motion's."}, {"member": "amorphous HfF₄", "note": "F* + TiCl₄ → Cl* + TiFCl₃. Ti goes to a terminal F of the same Hf atom. The Ti–F bond is already made at the path's start, and its forming may have a barrier. In r²SCAN+rVV10 this path's own products lie 0.7 eV above the saddle. Its own record lists a doubt.", "r²SCAN+rVV10": 0.16, "HSE06-D3(BJ)": 0.11, "rev-vdW-DF2": 0.08, "RPBE": -0.16, "ωB97M-V": 0.1}, {"member": "amorphous HfO₂ with 6.7 F per nm²", "note": "No reliable value was found."}, {"member": "amorphous ZrF₄", "note": "F* + TiCl₄ → Cl* + TiFCl₃. Ti goes to a terminal F of the same Zr atom. The Ti–F bond is already made at the path's start, and its forming may have a barrier. In r²SCAN+rVV10 this path's own products lie 0.6 eV above the saddle. Its own record lists a doubt.", "r²SCAN+rVV10": 0.02, "HSE06-D3(BJ)": 0.03, "rev-vdW-DF2": 0.03, "RPBE": 0.06, "ωB97M-V": 0.0}, {"member": "fluorinated anatase TiO₂(101), with 10.3 F per nm²", "note": "F* + TiCl₄ → Cl* + TiFCl₃. Ti goes to a terminal F of the same Ti atom.", "r²SCAN+rVV10": 0.76, "HSE06-D3(BJ)": 0.82, "rev-vdW-DF2": 0.81, "RPBE": 1.22, "ωB97M-V": 0.85}, {"member": "fluorinated bixbyite In₂O₃(111), with 3.4 F per nm²", "note": "No reliable value was found."}, {"member": "fluorinated bixbyite Y₂O₃(111), with 3.1 F per nm²", "note": "F* + TiCl₄ → Cl* + TiFCl₃. Ti goes to a bridging F that isn't bonded to that Y atom. In r²SCAN+rVV10 this path's own products lie 0.9 eV above the saddle. Once the gas had left, the ligand moved to another atom. Only a part of the step has a saddle."}, {"member": "fluorinated monoclinic HfO₂(-111), with 18.3 F per nm²", "note": "F* + TiCl₄ → Cl* + TiFCl₃. Ti goes to a bridging F that isn't bonded to that Hf atom. The path starts after a move of one of the surface's F, whose barrier is unknown. In r²SCAN+rVV10 this path's own products lie 0.4 eV above the saddle. No path was converged up to one of its minima, so a higher saddle may lie there. Once the gas had left, the ligand moved to another atom. It's on the prepared surface, which can rebuild to a lower form. Its path's highest saddle is another motion's."}, {"member": "fluorinated monoclinic ZrO₂(-111), with 18.0 F per nm²", "note": "F* + TiCl₄ → Cl* + TiFCl₃. Ti goes to a terminal F of the same Zr atom. The Ti–F bond is already made at the path's start, and its forming may have a barrier. In r²SCAN+rVV10 this path's own products lie 1.2 eV above the saddle. No path was converged up to one of its minima, so a higher saddle may lie there. It's on the prepared surface, which can rebuild to a lower form. Its own record lists a doubt.", "r²SCAN+rVV10": 0.83, "HSE06-D3(BJ)": 0.86, "rev-vdW-DF2": 0.61, "RPBE": -0.08, "ωB97M-V": 0.89}, {"member": "fluorinated rutile SnO₂(110), with 9.3 F per nm²", "note": "F* + TiCl₄ → Cl* + TiFCl₃. Ti goes to a terminal F of the same Sn atom. The Ti–F bond is already made at the path's start, and its forming may have a barrier. The gap all but closes on the way. Its own record lists a doubt.", "r²SCAN+rVV10": 0.43, "HSE06-D3(BJ)": 0.42, "rev-vdW-DF2": 0.37, "RPBE": 0.64}, {"member": "fluorinated wurtzite ZnO(10-10), with 11.9 F per nm²", "note": "F* + TiCl₄ → Cl* + TiFCl₃. Ti goes to a bridging F of the same Zn atom. The Ti–F bond is already made at the path's start, and its forming may have a barrier. The path's last stretch only trades one F for another, and may not be needed. No path was converged up to one of its minima, so a higher saddle may lie there. It's on the prepared surface, which can rebuild to a lower form. Only a part of the step has a saddle."}, {"member": "fluorinated α-Al₂O₃(0001), with 10.2 F per nm²", "note": "F* + TiCl₄ → Cl* + TiFCl₃. Ti goes to a terminal F of the same Al atom. The Ti–F bond is already made at the path's start, and its forming may have a barrier. In r²SCAN+rVV10 this path's own products lie 0.8 eV above the saddle. It's on the prepared surface, which can rebuild to a lower form. Its own record lists a doubt.", "r²SCAN+rVV10": 0.07, "HSE06-D3(BJ)": 0.07, "rev-vdW-DF2": 0.07, "RPBE": 0.06, "ωB97M-V": 0.02}, {"member": "fluorinated α-Al₂O₃(0001), with 15.3 F per nm²", "note": "F* + TiCl₄ → Cl* + TiFCl₃. Ti goes to a bridging F that isn't bonded to that Al atom. The path also pulls the metal atom from its site. In r²SCAN+rVV10 this path's own products lie 0.8 eV above the saddle. Its path ends far above the lowest product."}, {"member": "fluorinated β-Ga₂O₃(010), with 11.6 F per nm²", "note": "F* + TiCl₄ → Cl* + TiFCl₃. Ti goes to a bridging F of the same Ga atom. The Ti–F bond is already made at the path's start, and its forming may have a barrier. In r²SCAN+rVV10 this path's own products lie 0.4 eV above the saddle. No path was converged up to one of its minima, so a higher saddle may lie there. It's on the prepared surface, which can rebuild to a lower form. Its own record lists a doubt. Its saddle is very loose, or another motion's.", "r²SCAN+rVV10": 0.53, "HSE06-D3(BJ)": 0.41, "rev-vdW-DF2": 0.49, "RPBE": 0.21, "ωB97M-V": 0.54}, {"member": "α-AlF₃(01-12) at its fivefold site", "note": "F* + TiCl₄ → Cl* + TiFCl₃. Ti goes to a terminal F that isn't bonded to that Al atom. The Ti–F bond is already made at the path's start, and its forming may have a barrier. In r²SCAN+rVV10 this path's own products lie 0.6 eV above the saddle. No path was converged up to one of its minima, so a higher saddle may lie there. In r²SCAN+rVV10 another proposed path, which wasn't followed, has a saddle 0.3 eV lower. Once the gas had left, the ligand moved to another atom. Its path's highest saddle is another motion's."}, {"member": "α-AlF₃(01-12) at its sixfold site", "note": "F* + TiCl₄ → Cl* + TiFCl₃. Ti goes to a terminal F of the same Al atom. The Ti–F bond is already made at the path's start, and its forming may have a barrier. In r²SCAN+rVV10 this path's own products lie 0.3 eV above the saddle. In r²SCAN+rVV10 another proposed path, which the kept run didn't follow, has a saddle 0.3 eV lower. Its own record lists a doubt.", "r²SCAN+rVV10": 1.47, "HSE06-D3(BJ)": 1.38, "rev-vdW-DF2": 1.28, "RPBE": 0.92, "ωB97M-V": 1.36}, {"member": "α-AlF₃(01-12) with one added AlF₃ unit", "note": "F* + TiCl₄ → Cl* + TiFCl₃. Ti goes to a terminal F of the same Al atom. The Ti–F bond is already made at the path's start, and its forming may have a barrier. No path was converged up to one of its minima, so a higher saddle may lie there. In r²SCAN+rVV10 another proposed path, which wasn't followed, has a saddle 0.6 eV lower. Its own record lists a doubt. It counts from the gas bound at another site.", "r²SCAN+rVV10": 1.79, "HSE06-D3(BJ)": 1.7, "rev-vdW-DF2": 1.52, "RPBE": 0.65, "ωB97M-V": 1.72}, {"member": "α-AlF₃(11-20)", "note": "F* + TiCl₄ → Cl* + TiFCl₃. Ti goes to a terminal F of the same Al atom. The Ti–F bond is already made at the path's start, and its forming may have a barrier. In r²SCAN+rVV10 this path's own products lie 1.5 eV above the saddle. Its own record lists a doubt. Its saddle is very loose, or another motion's.", "r²SCAN+rVV10": 0.15, "HSE06-D3(BJ)": 0.13, "rev-vdW-DF2": 0.15, "RPBE": 0.12, "ωB97M-V": 0.12}, {"member": "β-ZrF₄(-111)", "note": "No reliable value was found."}, {"member": "β-ZrF₄(100)", "note": "F* + TiCl₄ → Cl* + TiFCl₃. Ti goes to a terminal F of the same Zr atom. The Ti–F bond is already made at the path's start, and its forming may have a barrier. In r²SCAN+rVV10 this path's own products lie 0.6 eV above the saddle. Its own record lists a doubt. Its saddle is very loose, or another motion's.", "r²SCAN+rVV10": 0.45, "HSE06-D3(BJ)": 0.43, "rev-vdW-DF2": 0.37, "RPBE": 0.28, "ωB97M-V": 0.43}, {"member": "β-ZrF₄(100) with one added ZrF₄ unit", "note": "F* + TiCl₄ → Cl* + TiFCl₃. Ti goes to a terminal F of the same Zr atom. The Ti–F bond is already made at the path's start, and its forming may have a barrier. In r²SCAN+rVV10 this path's own products lie 1.0 eV above the saddle. Its path's highest saddle is another motion's."}], "agreement": {"margin": 0.03, "all methods but RPBE": {"on_each_member's_sign": {"agree": 19, "disagree": 0, "too_close_to_tell": 2}, "on_each_pair's_order": {"agree": 175, "disagree": 9, "too_close_to_tell": 26}}, "all methods": {"on_each_member's_sign": {"agree": 16, "disagree": 3, "too_close_to_tell": 2}, "on_each_pair's_order": {"agree": 135, "disagree": 51, "too_close_to_tell": 24}}, "HSE06-D3(BJ) against r²SCAN+rVV10": {"on_each_member's_sign": {"agree": 20, "disagree": 0, "too_close_to_tell": 1}, "on_each_pair's_order": {"agree": 182, "disagree": 2, "too_close_to_tell": 26}, "mean_difference": -0.0281, "mean_absolute_difference_as_percent_of_the_mean_size": 9.5, "mean_absolute_difference_in_changes_between_members_as_percent_of_their_mean_size": 14.8}, "rev-vdW-DF2 against r²SCAN+rVV10": {"on_each_member's_sign": {"agree": 20, "disagree": 0, "too_close_to_tell": 1}, "on_each_pair's_order": {"agree": 183, "disagree": 4, "too_close_to_tell": 23}, "mean_difference": -0.0752, "mean_absolute_difference_as_percent_of_the_mean_size": 14.2, "mean_absolute_difference_in_changes_between_members_as_percent_of_their_mean_size": 19.8}, "ωB97M-V against r²SCAN+rVV10": {"on_each_member's_sign": {"agree": 18, "disagree": 0, "too_close_to_tell": 2}, "on_each_pair's_order": {"agree": 174, "disagree": 0, "too_close_to_tell": 16}, "mean_difference": -0.014, "mean_absolute_difference_as_percent_of_the_mean_size": 6.4, "mean_absolute_difference_in_changes_between_members_as_percent_of_their_mean_size": 11.0}, "RPBE against r²SCAN+rVV10": {"on_each_member's_sign": {"agree": 17, "disagree": 3, "too_close_to_tell": 1}, "on_each_pair's_order": {"agree": 137, "disagree": 46, "too_close_to_tell": 27}, "mean_difference": -0.229, "mean_absolute_difference_as_percent_of_the_mean_size": 54.1, "mean_absolute_difference_in_changes_between_members_as_percent_of_their_mean_size": 84.1}}}, {"quantity": "the largest rise on the whole way from the reactants to the products, any desorption included, in eV", "methods_and_checks": ["A model of a step in thermal atomic layer etching. Materials and reagents are varied systematically, so this pair needn't be a known or workable etch. A star marks what is bound to the surface. Each gas is the one written molecule, though some would condense or form dimers, as those of Al and Ga do strongly. Plane-wave PAW DFT on slabs in the DFT code, with no zero-point terms. A learned potential proposed the structures, r²SCAN+rVV10 converged them, and any other method is a single point on those. This sort missed our check against the temperatures at which chlorosilanes begin to exchange Cl for F on fluoride powders, which tests only an order. Over 14 cases, the path's highest point over the free reagent in r²SCAN+rVV10 put 16 of 22 like pairs (73%) in the measured order, where the mark was 75% and chance gives 50%. No other reagent or sort of surface was tested. Si(CH₃)₄, which doesn't react, lay above SiCl₄ on 5 of the 5 fluorides that have both values, where the mark was 5 of 6. No single step's measured barrier was found. RPBE has no dispersion term, so can put a state that dispersion binds, as it does a large adsorbed molecule, far too high. The methods' agreement is therefore also counted without it. On bare oxides alone, it found a lower one in 4 of 7. "]}, {"quantity": "the saddle's energy from the gas, in eV", "methods_and_checks": ["A model of a step in thermal atomic layer etching. Materials and reagents are varied systematically, so this pair needn't be a known or workable etch. A star marks what is bound to the surface. Each gas is the one written molecule, though some would condense or form dimers, as those of Al and Ga do strongly. Plane-wave PAW DFT on slabs in the DFT code, with no zero-point terms. A learned potential proposed the structures, r²SCAN+rVV10 converged them, and any other method is a single point on those. This sort missed our check against the temperatures at which chlorosilanes begin to exchange Cl for F on fluoride powders, which tests only an order. Over 14 cases, the path's highest point over the free reagent in r²SCAN+rVV10 put 16 of 22 like pairs (73%) in the measured order, where the mark was 75% and chance gives 50%. No other reagent or sort of surface was tested. Si(CH₃)₄, which doesn't react, lay above SiCl₄ on 5 of the 5 fluorides that have both values, where the mark was 5 of 6. No single step's measured barrier was found. RPBE has no dispersion term, so can put a state that dispersion binds, as it does a large adsorbed molecule, far too high. The methods' agreement is therefore also counted without it. On bare oxides alone, it found a lower one in 4 of 7. "]}, {"quantity": "the adsorption energy, in eV", "methods_and_checks": ["A model of a step in thermal atomic layer etching. Materials and reagents are varied systematically, so this pair needn't be a known or workable etch. A star marks what is bound to the surface. Each gas is the one written molecule, though some would condense or form dimers, as those of Al and Ga do strongly. Plane-wave PAW DFT on slabs in the DFT code, with no zero-point terms. A learned potential proposed the structures, r²SCAN+rVV10 converged them, and any other method is a single point on those. This sort missed our check against the temperatures at which chlorosilanes begin to exchange Cl for F on fluoride powders, which tests only an order. Over 14 cases, the path's highest point over the free reagent in r²SCAN+rVV10 put 16 of 22 like pairs (73%) in the measured order, where the mark was 75% and chance gives 50%. No other reagent or sort of surface was tested. Si(CH₃)₄, which doesn't react, lay above SiCl₄ on 5 of the 5 fluorides that have both values, where the mark was 5 of 6. No single step's measured barrier was found. RPBE has no dispersion term, so can put a state that dispersion binds, as it does a large adsorbed molecule, far too high. The methods' agreement is therefore also counted without it. On bare oxides alone, it found a lower one in 4 of 7. "], "members": [{"member": "CaF₂(111)", "note": "F* + TiCl₄ → Cl* + TiFCl₃. The gas is bound as an adduct, by its Ti to the surface's F. Its own record lists a doubt.", "r²SCAN+rVV10": -1.15, "HSE06-D3(BJ)": -1.3, "rev-vdW-DF2": -0.84, "RPBE": 0.15, "ωB97M-V": -1.08}, {"member": "CdF₂(111)", "note": "F* + TiCl₄ → Cl* + TiFCl₃. The gas is bound as an adduct, by its Ti to the surface's F. Its own record lists a doubt.", "r²SCAN+rVV10": -1.67, "HSE06-D3(BJ)": -1.75, "rev-vdW-DF2": -1.21, "RPBE": 0.14, "ωB97M-V": -1.55}, {"member": "GaF₃(01-12) at its fivefold site", "note": "F* + TiCl₄ → Cl* + TiFCl₃. The gas is bound as an adduct, by its Ti to the surface's F. Once the gas had left, the ligand moved to another atom.", "r²SCAN+rVV10": -1.68, "HSE06-D3(BJ)": -1.44, "rev-vdW-DF2": -1.23, "RPBE": 0.22, "ωB97M-V": -1.57}, {"member": "GaF₃(01-12) at its sixfold site", "note": "F* + TiCl₄ → Cl* + TiFCl₃. The gas is bound as an adduct, by its Ti to the surface's F. Its own record lists a doubt.", "r²SCAN+rVV10": -1.68, "HSE06-D3(BJ)": -1.45, "rev-vdW-DF2": -1.23, "RPBE": 0.22, "ωB97M-V": -1.57}, {"member": "GaF₃(01-12) with one added GaF₃ unit", "note": "F* + TiCl₄ → Cl* + TiFCl₃. The gas is bound as an adduct, by its Ti to the surface's F. Its own record lists a doubt.", "r²SCAN+rVV10": -1.7, "HSE06-D3(BJ)": -1.46, "rev-vdW-DF2": -1.24, "RPBE": 0.24, "ωB97M-V": -1.59}, {"member": "GaN(0001), with three F for every four top Ga atoms", "note": "F* + TiCl₄ → Cl* + TiFCl₃. The gas is bound as an adduct, by its Ti to the surface's F. Its own record lists a doubt.", "r²SCAN+rVV10": -2.59, "HSE06-D3(BJ)": -2.68, "rev-vdW-DF2": -2.02, "RPBE": -0.53, "ωB97M-V": -2.57}, {"member": "HfF₄(100)", "note": "F* + TiCl₄ → Cl* + TiFCl₃. The gas is bound as an adduct, by its Ti to the surface's F. A ligand has all but passed to the surface. Its own record lists a doubt.", "r²SCAN+rVV10": -1.04, "HSE06-D3(BJ)": -0.97, "rev-vdW-DF2": -0.6, "RPBE": 0.7, "ωB97M-V": -1.02}, {"member": "HfF₄(100) with one added HfF₄ unit", "note": "F* + TiCl₄ → Cl* + TiFCl₃. The gas is bound as an adduct, by its Ti to the surface's F. Its starting surface lies 0.1 eV above its lowest form.", "r²SCAN+rVV10": -1.15, "HSE06-D3(BJ)": -1.04, "rev-vdW-DF2": -0.72, "RPBE": 0.64, "ωB97M-V": -1.16}, {"member": "InF₃(01-12)", "note": "F* + TiCl₄ → Cl* + TiFCl₃. The gas is bound as an adduct, by its Ti to the surface's F. Its own record lists a doubt.", "r²SCAN+rVV10": -1.78, "HSE06-D3(BJ)": -1.61, "rev-vdW-DF2": -1.37, "RPBE": 0.14, "ωB97M-V": -1.7}, {"member": "LaF₃(0001)", "note": "F* + TiCl₄ → Cl* + TiFCl₃. The gas is bound as an adduct, by its Ti to the surface's F. Its own record lists a doubt.", "r²SCAN+rVV10": -1.31, "HSE06-D3(BJ)": -1.43, "rev-vdW-DF2": -0.99, "RPBE": 0.19, "ωB97M-V": -1.33}, {"member": "LiF(100)", "note": "F* + TiCl₄ → Cl* + TiFCl₃. The gas is bound as an adduct, by its Ti to the surface's F. Its own record lists a doubt.", "r²SCAN+rVV10": -0.6, "HSE06-D3(BJ)": -0.9, "rev-vdW-DF2": -0.38, "RPBE": 0.39, "ωB97M-V": -0.56}, {"member": "MgF₂(110)", "note": "F* + TiCl₄ → Cl* + TiFCl₃. The gas is bound as an adduct, by its Ti to the surface's F. Once the gas had left, the ligand moved to another atom. Its own record lists a doubt.", "r²SCAN+rVV10": -1.47, "HSE06-D3(BJ)": -1.49, "rev-vdW-DF2": -1.08, "RPBE": 0.17, "ωB97M-V": -1.46}, {"member": "ScF₃(100) at its fivefold site", "note": "F* + TiCl₄ → Cl* + TiFCl₃. The gas is bound as an adduct, by its Ti to the surface's F.", "r²SCAN+rVV10": -1.74, "HSE06-D3(BJ)": -1.6, "rev-vdW-DF2": -1.23, "RPBE": 0.05, "ωB97M-V": -1.78}, {"member": "ScF₃(100) at its sixfold site", "note": "F* + TiCl₄ → Cl* + TiFCl₃. The gas is bound as an adduct, by its Ti to the surface's F. Its own record lists a doubt.", "r²SCAN+rVV10": -1.74, "HSE06-D3(BJ)": -1.6, "rev-vdW-DF2": -1.23, "RPBE": 0.05, "ωB97M-V": -1.78}, {"member": "SnF₄(001)", "note": "F* + TiCl₄ → Cl* + TiFCl₃.", "r²SCAN+rVV10": -0.46, "HSE06-D3(BJ)": -0.4, "rev-vdW-DF2": -0.25, "RPBE": 0.6, "ωB97M-V": -0.45}, {"member": "YF₃(010)", "note": "F* + TiCl₄ → Cl* + TiFCl₃. The gas is bound as an adduct, by its Ti to the surface's F. Its own record lists a doubt.", "r²SCAN+rVV10": -1.07, "HSE06-D3(BJ)": -1.09, "rev-vdW-DF2": -0.73, "RPBE": 0.5, "ωB97M-V": -1.06}, {"member": "ZnF₂(110)", "note": "F* + TiCl₄ → Cl* + TiFCl₃. The gas is bound as an adduct, by its Ti to the surface's F. Its own record lists a doubt.", "r²SCAN+rVV10": -1.55, "HSE06-D3(BJ)": -1.44, "rev-vdW-DF2": -1.15, "RPBE": 0.17, "ωB97M-V": -1.55}, {"member": "ZnF₂(110) with one added ZnF₂ unit", "note": "F* + TiCl₄ → Cl* + TiFCl₃. The gas is bound as an adduct, by its Ti to the surface's F. Its own record lists a doubt.", "r²SCAN+rVV10": -1.76, "HSE06-D3(BJ)": -1.74, "rev-vdW-DF2": -1.45, "RPBE": -0.47, "ωB97M-V": -1.68}, {"member": "amorphous AlF₃", "note": "F* + TiCl₄ → Cl* + TiFCl₃. Its own record lists a doubt.", "r²SCAN+rVV10": -0.82, "HSE06-D3(BJ)": -0.85, "rev-vdW-DF2": -0.65, "RPBE": 0.09, "ωB97M-V": -0.8}, {"member": "amorphous AlOF", "note": "F* + TiCl₄ → Cl* + TiFCl₃. The gas is bound as an adduct, by its Ti to the surface's O. Its starting surface lies 0.2 eV above its lowest form. Its own record lists a doubt.", "r²SCAN+rVV10": -1.53, "HSE06-D3(BJ)": -1.65, "rev-vdW-DF2": -1.24, "RPBE": -0.09, "ωB97M-V": -1.54}, {"member": "amorphous Al₂O₃ with 7.2 F per nm²", "note": "F* + TiCl₄ → Cl* + TiFCl₃. The gas is bound as an adduct, by its Ti to the surface's F. It's on the prepared surface, which can rebuild to a lower form. Its own record lists a doubt.", "r²SCAN+rVV10": -1.02, "HSE06-D3(BJ)": -0.9, "rev-vdW-DF2": -0.7, "RPBE": 0.48, "ωB97M-V": -1.02}, {"member": "amorphous GaF₃", "note": "F* + TiCl₄ → Cl* + TiFCl₃. The gas is bound as an adduct, by its Ti to the surface's F. A ligand has all but passed to the surface. Its own record lists a doubt.", "r²SCAN+rVV10": -1.44, "HSE06-D3(BJ)": -1.26, "rev-vdW-DF2": -1.05, "RPBE": 0.23, "ωB97M-V": -1.39}, {"member": "amorphous HfF₄", "note": "F* + TiCl₄ → Cl* + TiFCl₃. The gas is bound as an adduct, by its Ti to the surface's F. Its own record lists a doubt.", "r²SCAN+rVV10": -0.92, "HSE06-D3(BJ)": -0.87, "rev-vdW-DF2": -0.58, "RPBE": 0.54, "ωB97M-V": -0.89}, {"member": "amorphous HfO₂ with 6.7 F per nm²", "note": "F* + TiCl₄ → Cl* + TiFCl₃. The gas is bound as an adduct, by its Ti to the surface's F. The whole face can rebuild to a lower form. Its starting surface lies 0.2 eV above its lowest form. Its own record lists a doubt. In the adsorbed complex one of the surface's F atoms, F82, has also moved 2.9 Å and left Hf64 for the Ti. Cl99 bridges Hf64 and Hf74 in its place, with its Ti–Cl bond 16% longer than in the gas. ", "r²SCAN+rVV10": -1.65, "HSE06-D3(BJ)": -1.7, "rev-vdW-DF2": -1.14, "RPBE": 0.4, "ωB97M-V": -1.64}, {"member": "amorphous ZrF₄", "note": "F* + TiCl₄ → Cl* + TiFCl₃. The gas is bound as an adduct, by its Ti to the surface's F. A ligand has all but passed to the surface. Its own record lists a doubt.", "r²SCAN+rVV10": -0.58, "HSE06-D3(BJ)": -0.57, "rev-vdW-DF2": -0.32, "RPBE": 0.5, "ωB97M-V": -0.54}, {"member": "fluorinated anatase TiO₂(101), with 10.3 F per nm²", "note": "F* + TiCl₄ → Cl* + TiFCl₃.", "r²SCAN+rVV10": -0.39, "HSE06-D3(BJ)": -0.55, "rev-vdW-DF2": -0.29, "RPBE": 0.26, "ωB97M-V": -0.4}, {"member": "fluorinated bixbyite In₂O₃(111), with 3.4 F per nm²", "note": "F* + TiCl₄ → Cl* + TiFCl₃. The gas is bound as an adduct, by its Ti to the surface's O. Its own record lists a doubt.", "r²SCAN+rVV10": -2.15, "HSE06-D3(BJ)": -2.32, "rev-vdW-DF2": -1.56, "RPBE": 0.01, "ωB97M-V": -2.21}, {"member": "fluorinated bixbyite Y₂O₃(111), with 3.1 F per nm²", "note": "No reliable value was found."}, {"member": "fluorinated monoclinic HfO₂(-111), with 18.3 F per nm²", "note": "F* + TiCl₄ → Cl* + TiFCl₃. The gas is bound as an adduct, by its Ti to the surface's F. Once the gas had left, the ligand moved to another atom. It's on the prepared surface, which can rebuild to a lower form. Its own record lists a doubt.", "r²SCAN+rVV10": -0.97, "HSE06-D3(BJ)": -1.08, "rev-vdW-DF2": -0.43, "RPBE": 1.62, "ωB97M-V": -1.12}, {"member": "fluorinated monoclinic ZrO₂(-111), with 18.0 F per nm²", "note": "F* + TiCl₄ → Cl* + TiFCl₃. The gas is bound as an adduct, by its Ti to the surface's F. It's on the prepared surface, which can rebuild to a lower form. Its own record lists a doubt.", "r²SCAN+rVV10": -1.0, "HSE06-D3(BJ)": -1.13, "rev-vdW-DF2": -0.51, "RPBE": 1.52, "ωB97M-V": -1.12}, {"member": "fluorinated rutile SnO₂(110), with 9.3 F per nm²", "note": "No reliable value was found."}, {"member": "fluorinated wurtzite ZnO(10-10), with 11.9 F per nm²", "note": "No reliable value was found."}, {"member": "fluorinated α-Al₂O₃(0001), with 10.2 F per nm²", "note": "F* + TiCl₄ → Cl* + TiFCl₃. The gas is bound as an adduct, by its Ti to the surface's F. A ligand has all but passed to the surface. It's on the prepared surface, which can rebuild to a lower form. Its own record lists a doubt.", "r²SCAN+rVV10": -0.86, "HSE06-D3(BJ)": -0.92, "rev-vdW-DF2": -0.63, "RPBE": 0.26, "ωB97M-V": -0.85}, {"member": "fluorinated α-Al₂O₃(0001), with 15.3 F per nm²", "note": "F* + TiCl₄ → Cl* + TiFCl₃. Its own record lists a doubt.", "r²SCAN+rVV10": -0.34, "HSE06-D3(BJ)": -0.5, "rev-vdW-DF2": -0.28, "RPBE": 0.19, "ωB97M-V": -0.37}, {"member": "fluorinated β-Ga₂O₃(010), with 11.6 F per nm²", "note": "F* + TiCl₄ → Cl* + TiFCl₃. The gas is bound as an adduct, by its Ti to the surface's F. It's on the prepared surface, which can rebuild to a lower form. Its own record lists a doubt.", "r²SCAN+rVV10": -1.5, "HSE06-D3(BJ)": -1.46, "rev-vdW-DF2": -1.14, "RPBE": 0.06, "ωB97M-V": -1.44}, {"member": "α-AlF₃(01-12) at its fivefold site", "note": "F* + TiCl₄ → Cl* + TiFCl₃. The gas is bound as an adduct, by its Ti to the surface's F. Once the gas had left, the ligand moved to another atom. Its own record lists a doubt.", "r²SCAN+rVV10": -1.62, "HSE06-D3(BJ)": -1.49, "rev-vdW-DF2": -1.23, "RPBE": 0.07, "ωB97M-V": -1.55}, {"member": "α-AlF₃(01-12) at its sixfold site", "note": "F* + TiCl₄ → Cl* + TiFCl₃. The gas is bound as an adduct, by its Ti to the surface's F. Its own record lists a doubt.", "r²SCAN+rVV10": -1.62, "HSE06-D3(BJ)": -1.49, "rev-vdW-DF2": -1.22, "RPBE": 0.08, "ωB97M-V": -1.55}, {"member": "α-AlF₃(01-12) with one added AlF₃ unit", "note": "F* + TiCl₄ → Cl* + TiFCl₃. The gas is bound as an adduct, by its Ti to the surface's F. Its own record lists a doubt.", "r²SCAN+rVV10": -1.65, "HSE06-D3(BJ)": -1.55, "rev-vdW-DF2": -1.26, "RPBE": 0.04, "ωB97M-V": -1.6}, {"member": "α-AlF₃(11-20)", "note": "F* + TiCl₄ → Cl* + TiFCl₃. The gas is bound as an adduct, by its Ti to the surface's F. A ligand has all but passed to the surface. Its own record lists a doubt.", "r²SCAN+rVV10": -1.59, "HSE06-D3(BJ)": -1.49, "rev-vdW-DF2": -1.24, "RPBE": -0.24, "ωB97M-V": -1.54}, {"member": "β-ZrF₄(-111)", "note": "F* + TiCl₄ → Cl* + TiFCl₃. The gas is bound as an adduct, by its Ti to the surface's F.", "r²SCAN+rVV10": -0.52, "HSE06-D3(BJ)": -0.61, "rev-vdW-DF2": -0.33, "RPBE": 0.51, "ωB97M-V": -0.54}, {"member": "β-ZrF₄(100)", "note": "F* + TiCl₄ → Cl* + TiFCl₃. The gas is bound as an adduct, by its Ti to the surface's F. A ligand has all but passed to the surface. Its own record lists a doubt.", "r²SCAN+rVV10": -0.97, "HSE06-D3(BJ)": -0.92, "rev-vdW-DF2": -0.54, "RPBE": 0.77, "ωB97M-V": -0.94}, {"member": "β-ZrF₄(100) with one added ZrF₄ unit", "note": "F* + TiCl₄ → Cl* + TiFCl₃. The gas is bound as an adduct, by its Ti to the surface's F. Its starting surface lies 0.1 eV above its lowest form. Its own record lists a doubt.", "r²SCAN+rVV10": -1.16, "HSE06-D3(BJ)": -1.0, "rev-vdW-DF2": -0.62, "RPBE": 1.02, "ωB97M-V": -1.15}], "agreement": {"margin": 0.03, "all methods but RPBE": {"on_each_member's_sign": {"agree": 39, "disagree": 0}, "on_each_pair's_order": {"agree": 573, "disagree": 78, "too_close_to_tell": 90}}, "all methods": {"on_each_member's_sign": {"agree": 4, "disagree": 34, "too_close_to_tell": 1}, "on_each_pair's_order": {"agree": 449, "disagree": 203, "too_close_to_tell": 89}}, "HSE06-D3(BJ) against r²SCAN+rVV10": {"on_each_member's_sign": {"agree": 39, "disagree": 0}, "on_each_pair's_order": {"agree": 622, "disagree": 44, "too_close_to_tell": 75}, "mean_difference": 0.019, "mean_absolute_difference_as_percent_of_the_mean_size": 8.8, "mean_absolute_difference_in_changes_between_members_as_percent_of_their_mean_size": 26.8}, "rev-vdW-DF2 against r²SCAN+rVV10": {"on_each_member's_sign": {"agree": 39, "disagree": 0}, "on_each_pair's_order": {"agree": 630, "disagree": 17, "too_close_to_tell": 94}, "mean_difference": 0.373, "mean_absolute_difference_as_percent_of_the_mean_size": 28.8, "mean_absolute_difference_in_changes_between_members_as_percent_of_their_mean_size": 25.1}, "ωB97M-V against r²SCAN+rVV10": {"on_each_member's_sign": {"agree": 39, "disagree": 0}, "on_each_pair's_order": {"agree": 665, "disagree": 10, "too_close_to_tell": 66}, "mean_difference": 0.02, "mean_absolute_difference_as_percent_of_the_mean_size": 3.6, "mean_absolute_difference_in_changes_between_members_as_percent_of_their_mean_size": 11.1}, "RPBE against r²SCAN+rVV10": {"on_each_member's_sign": {"agree": 4, "disagree": 34, "too_close_to_tell": 1}, "on_each_pair's_order": {"agree": 488, "disagree": 165, "too_close_to_tell": 88}, "mean_difference": 1.6, "mean_absolute_difference_as_percent_of_the_mean_size": 123.6, "mean_absolute_difference_in_changes_between_members_as_percent_of_their_mean_size": 89.4}}}, {"quantity": "the reaction energy, in eV", "methods_and_checks": ["A model of a step in thermal atomic layer etching. Materials and reagents are varied systematically, so this pair needn't be a known or workable etch. A star marks what is bound to the surface. Each gas is the one written molecule, though some would condense or form dimers, as those of Al and Ga do strongly. Plane-wave PAW DFT on slabs in the DFT code, with no zero-point terms. A learned potential proposed the structures, r²SCAN+rVV10 converged them, and any other method is a single point on those. This sort missed our check against the temperatures at which chlorosilanes begin to exchange Cl for F on fluoride powders, which tests only an order. Over 14 cases, the path's highest point over the free reagent in r²SCAN+rVV10 put 16 of 22 like pairs (73%) in the measured order, where the mark was 75% and chance gives 50%. No other reagent or sort of surface was tested. Si(CH₃)₄, which doesn't react, lay above SiCl₄ on 5 of the 5 fluorides that have both values, where the mark was 5 of 6. No single step's measured barrier was found. RPBE has no dispersion term, so can put a state that dispersion binds, as it does a large adsorbed molecule, far too high. The methods' agreement is therefore also counted without it. On bare oxides alone, it found a lower one in 4 of 7. "], "members": [{"member": "CaF₂(111)", "note": "F* + TiCl₄ → Cl* + TiFCl₃. Its own record lists a doubt.", "r²SCAN+rVV10": -0.4, "HSE06-D3(BJ)": -0.47, "rev-vdW-DF2": -0.32, "RPBE": -0.25, "ωB97M-V": -0.44}, {"member": "CdF₂(111)", "note": "F* + TiCl₄ → Cl* + TiFCl₃. Its own record lists a doubt.", "r²SCAN+rVV10": -0.98, "HSE06-D3(BJ)": -1.05, "rev-vdW-DF2": -0.94, "RPBE": -0.77, "ωB97M-V": -1.0}, {"member": "GaF₃(01-12) at its fivefold site", "note": "F* + TiCl₄ → Cl* + TiFCl₃. Once the gas had left, the ligand moved to another atom. A first search with the ligand held on the reacting atom put it 0.2 eV higher in r²SCAN+rVV10.", "r²SCAN+rVV10": -0.42, "HSE06-D3(BJ)": -0.46, "rev-vdW-DF2": -0.44, "RPBE": -0.37, "ωB97M-V": -0.5}, {"member": "GaF₃(01-12) at its sixfold site", "note": "F* + TiCl₄ → Cl* + TiFCl₃. The surface after is in the lowest form that was found with the ligand on that atom, and not the path's own. Its own record lists a doubt.", "r²SCAN+rVV10": -0.43, "rev-vdW-DF2": -0.44, "RPBE": -0.37, "HSE06-D3(BJ)": -0.45, "ωB97M-V": -0.5}, {"member": "GaF₃(01-12) with one added GaF₃ unit", "note": "F* + TiCl₄ → Cl* + TiFCl₃. Its own record lists a doubt.", "r²SCAN+rVV10": -0.52, "HSE06-D3(BJ)": -0.56, "rev-vdW-DF2": -0.54, "RPBE": -0.57, "ωB97M-V": -0.6}, {"member": "GaN(0001), with three F for every four top Ga atoms", "note": "F* + TiCl₄ → Cl* + TiFCl₃. The surface after is in the lowest form that was found with the ligand on that atom, and not the path's own. In that form, a ligand is mainly bonded to a neighbouring Ga atom. Its own record lists a doubt.", "r²SCAN+rVV10": -0.67, "rev-vdW-DF2": -0.67, "RPBE": -0.56, "HSE06-D3(BJ)": -0.79, "ωB97M-V": -0.71}, {"member": "HfF₄(100)", "note": "F* + TiCl₄ → Cl* + TiFCl₃. Its own record lists a doubt.", "r²SCAN+rVV10": 0.02, "HSE06-D3(BJ)": 0.01, "rev-vdW-DF2": 0.05, "RPBE": 0.11, "ωB97M-V": -0.02}, {"member": "HfF₄(100) with one added HfF₄ unit", "note": "F* + TiCl₄ → Cl* + TiFCl₃. The surfaces before and after are each in the lowest form that was found with the ligand on that atom, and not the path's own. Any moves count from a rebuilt surface, 0.09 eV below the prepared one in r²SCAN+rVV10, in which the Hf atom has 6 F as neighbours. r²SCAN+rVV10 chose those forms, and in rev-vdW-DF2, RPBE and HSE06-D3(BJ) the path's own starting surface is lower, and in rev-vdW-DF2 and RPBE the path's own product is lower.", "r²SCAN+rVV10": 0.01, "rev-vdW-DF2": 0.04, "RPBE": 0.04, "HSE06-D3(BJ)": 0.0, "ωB97M-V": -0.02}, {"member": "InF₃(01-12)", "note": "F* + TiCl₄ → Cl* + TiFCl₃. Its own record lists a doubt.", "r²SCAN+rVV10": -0.53, "HSE06-D3(BJ)": -0.59, "rev-vdW-DF2": -0.55, "RPBE": -0.46, "ωB97M-V": -0.57}, {"member": "LaF₃(0001)", "note": "F* + TiCl₄ → Cl* + TiFCl₃. Its own record lists a doubt.", "r²SCAN+rVV10": -0.37, "HSE06-D3(BJ)": -0.44, "rev-vdW-DF2": -0.31, "RPBE": -0.19, "ωB97M-V": -0.46}, {"member": "LiF(100)", "note": "F* + TiCl₄ → Cl* + TiFCl₃. Its own record lists a doubt.", "r²SCAN+rVV10": 0.08, "HSE06-D3(BJ)": -0.05, "rev-vdW-DF2": 0.16, "RPBE": 0.2, "ωB97M-V": 0.02}, {"member": "MgF₂(110)", "note": "F* + TiCl₄ → Cl* + TiFCl₃. Once the gas had left, the ligand moved to another atom. A first search with the ligand held on the reacting atom put it 0.5 eV higher in r²SCAN+rVV10. Its own record lists a doubt.", "r²SCAN+rVV10": 0.14, "HSE06-D3(BJ)": 0.08, "rev-vdW-DF2": 0.21, "RPBE": 0.28, "ωB97M-V": 0.08}, {"member": "ScF₃(100) at its fivefold site", "note": "F* + TiCl₄ → Cl* + TiFCl₃.", "r²SCAN+rVV10": -0.17, "HSE06-D3(BJ)": -0.1, "rev-vdW-DF2": -0.07, "RPBE": 0.08, "ωB97M-V": -0.25}, {"member": "ScF₃(100) at its sixfold site", "note": "F* + TiCl₄ → Cl* + TiFCl₃. Its own record lists a doubt.", "r²SCAN+rVV10": -0.17, "HSE06-D3(BJ)": -0.1, "rev-vdW-DF2": -0.07, "RPBE": 0.08, "ωB97M-V": -0.25}, {"member": "SnF₄(001)", "note": "F* + TiCl₄ → Cl* + TiFCl₃.", "r²SCAN+rVV10": -0.51, "HSE06-D3(BJ)": -0.57, "rev-vdW-DF2": -0.54, "RPBE": -0.46, "ωB97M-V": -0.6}, {"member": "YF₃(010)", "note": "F* + TiCl₄ → Cl* + TiFCl₃. Its own record lists a doubt.", "r²SCAN+rVV10": -0.09, "HSE06-D3(BJ)": -0.14, "rev-vdW-DF2": -0.04, "RPBE": 0.06, "ωB97M-V": -0.16}, {"member": "ZnF₂(110)", "note": "F* + TiCl₄ → Cl* + TiFCl₃. The surface after is in the lowest form that was found with the ligand on that atom, and not the path's own. Its own record lists a doubt.", "r²SCAN+rVV10": -0.47, "rev-vdW-DF2": -0.49, "RPBE": -0.33, "HSE06-D3(BJ)": -0.44, "ωB97M-V": -0.53}, {"member": "ZnF₂(110) with one added ZnF₂ unit", "note": "F* + TiCl₄ → Cl* + TiFCl₃. The surface after is in the lowest form that was found with the ligand on that atom, and not the path's own. r²SCAN+rVV10 chose that product, and in RPBE the path's own is lower. Its own record lists a doubt.", "r²SCAN+rVV10": -0.62, "rev-vdW-DF2": -0.64, "RPBE": -0.58, "HSE06-D3(BJ)": -0.67, "ωB97M-V": -0.66}, {"member": "amorphous AlF₃", "note": "F* + TiCl₄ → Cl* + TiFCl₃. Its own record lists a doubt.", "r²SCAN+rVV10": 0.11, "HSE06-D3(BJ)": 0.09, "rev-vdW-DF2": 0.12, "RPBE": 0.08, "ωB97M-V": 0.06}, {"member": "amorphous AlOF", "note": "F* + TiCl₄ → Cl* + TiFCl₃. The surfaces before and after are each in the lowest form that was found with the ligand on that atom, and not the path's own. In that form, 1 of the surface's own O has changed site. That state's energy includes this, on which the methods can differ much. Any moves count from a rebuilt surface, 0.21 eV below the prepared one in r²SCAN+rVV10, in which the Al atom has 4 F and 2 O as neighbours. An O and an F have also traded sites about 5 Å from that atom, which gives 0.05 eV of that gain. Its own record lists a doubt.", "r²SCAN+rVV10": 0.07, "rev-vdW-DF2": 0.12, "RPBE": 0.15, "HSE06-D3(BJ)": 0.04, "ωB97M-V": 0.04}, {"member": "amorphous Al₂O₃ with 7.2 F per nm²", "note": "F* + TiCl₄ → Cl* + TiFCl₃. It's on the prepared surface, which can rebuild to a lower form. Its own record lists a doubt.", "r²SCAN+rVV10": 0.02, "HSE06-D3(BJ)": -0.02, "rev-vdW-DF2": 0.04, "RPBE": 0.04, "ωB97M-V": -0.03}, {"member": "amorphous GaF₃", "note": "F* + TiCl₄ → Cl* + TiFCl₃. Its own record lists a doubt.", "r²SCAN+rVV10": -0.57, "HSE06-D3(BJ)": -0.6, "rev-vdW-DF2": -0.59, "RPBE": -0.58, "ωB97M-V": -0.64}, {"member": "amorphous HfF₄", "note": "F* + TiCl₄ → Cl* + TiFCl₃. Its own record lists a doubt.", "r²SCAN+rVV10": -0.03, "HSE06-D3(BJ)": -0.04, "rev-vdW-DF2": 0.01, "RPBE": 0.08, "ωB97M-V": -0.07}, {"member": "amorphous HfO₂ with 6.7 F per nm²", "note": "F* + TiCl₄ → Cl* + TiFCl₃. The whole face can rebuild to a lower form. The surfaces before and after are each in the lowest form that was found with the ligand on that atom, and not the path's own. Any moves count from a rebuilt surface, 0.21 eV below the prepared one in r²SCAN+rVV10, in which the Hf atom has 5 F and 1 O as neighbours. An O and an F beside that atom have traded sites. Its own record lists a doubt.", "r²SCAN+rVV10": -0.01, "rev-vdW-DF2": -0.03, "RPBE": 0.02, "HSE06-D3(BJ)": -0.11, "ωB97M-V": -0.06}, {"member": "amorphous ZrF₄", "note": "F* + TiCl₄ → Cl* + TiFCl₃. Its own record lists a doubt.", "r²SCAN+rVV10": 0.04, "HSE06-D3(BJ)": 0.04, "rev-vdW-DF2": 0.07, "RPBE": 0.1, "ωB97M-V": 0.04}, {"member": "fluorinated anatase TiO₂(101), with 10.3 F per nm²", "note": "F* + TiCl₄ → Cl* + TiFCl₃.", "r²SCAN+rVV10": 0.0, "HSE06-D3(BJ)": -0.05, "rev-vdW-DF2": -0.02, "RPBE": 0.06, "ωB97M-V": 0.0}, {"member": "fluorinated bixbyite In₂O₃(111), with 3.4 F per nm²", "note": "F* + TiCl₄ → Cl* + TiFCl₃. Its own record lists a doubt. ", "r²SCAN+rVV10": -0.6, "HSE06-D3(BJ)": -0.72, "rev-vdW-DF2": -0.57, "RPBE": -0.43, "ωB97M-V": -0.67}, {"member": "fluorinated bixbyite Y₂O₃(111), with 3.1 F per nm²", "note": "F* + TiCl₄ → Cl* + TiFCl₃. Once the gas had left, the ligand moved to another atom. A first search with the ligand held on the reacting atom put it 0.4 eV higher in r²SCAN+rVV10. Its own record lists a doubt.", "r²SCAN+rVV10": -0.62, "HSE06-D3(BJ)": -0.72, "rev-vdW-DF2": -0.54, "RPBE": -0.44, "ωB97M-V": -0.68}, {"member": "fluorinated monoclinic HfO₂(-111), with 18.3 F per nm²", "note": "F* + TiCl₄ → Cl* + TiFCl₃. Once the gas had left, the ligand moved to another atom. It's on the prepared surface, which can rebuild to a lower form. Its own record lists a doubt. ", "r²SCAN+rVV10": 0.13, "HSE06-D3(BJ)": 0.01, "rev-vdW-DF2": 0.13, "RPBE": 0.21, "ωB97M-V": 0.09}, {"member": "fluorinated monoclinic ZrO₂(-111), with 18.0 F per nm²", "note": "F* + TiCl₄ → Cl* + TiFCl₃. It's on the prepared surface, which can rebuild to a lower form. The surface after is in the lowest form that was found with the ligand on that atom, and not the path's own. Its own record lists a doubt.", "r²SCAN+rVV10": 0.19, "rev-vdW-DF2": 0.19, "RPBE": 0.3, "HSE06-D3(BJ)": 0.13, "ωB97M-V": 0.16}, {"member": "fluorinated rutile SnO₂(110), with 9.3 F per nm²", "note": "F* + TiCl₄ → Cl* + TiFCl₃. The gap all but closes on the way. Its own record lists a doubt.", "r²SCAN+rVV10": -0.44, "HSE06-D3(BJ)": -0.52, "rev-vdW-DF2": -0.46, "RPBE": -0.33}, {"member": "fluorinated wurtzite ZnO(10-10), with 11.9 F per nm²", "note": "F* + TiCl₄ → Cl* + TiFCl₃. It's on the prepared surface, which can rebuild to a lower form. Its own record lists a doubt.", "r²SCAN+rVV10": -0.79, "HSE06-D3(BJ)": -0.84, "rev-vdW-DF2": -0.75, "RPBE": -0.62, "ωB97M-V": -0.81}, {"member": "fluorinated α-Al₂O₃(0001), with 10.2 F per nm²", "note": "F* + TiCl₄ → Cl* + TiFCl₃. It's on the prepared surface, which can rebuild to a lower form. Its own record lists a doubt.", "r²SCAN+rVV10": -0.01, "HSE06-D3(BJ)": -0.06, "rev-vdW-DF2": 0.0, "RPBE": 0.01, "ωB97M-V": -0.07}, {"member": "fluorinated α-Al₂O₃(0001), with 15.3 F per nm²", "note": "F* + TiCl₄ → Cl* + TiFCl₃. The surface after is in the lowest form that was found with the ligand on that atom, and not the path's own. Its own record lists a doubt.", "r²SCAN+rVV10": 0.93, "rev-vdW-DF2": 0.9, "RPBE": 1.05, "HSE06-D3(BJ)": 0.81, "ωB97M-V": 0.83}, {"member": "fluorinated β-Ga₂O₃(010), with 11.6 F per nm²", "note": "F* + TiCl₄ → Cl* + TiFCl₃. It's on the prepared surface, which can rebuild to a lower form. Its own record lists a doubt.", "r²SCAN+rVV10": -0.6, "HSE06-D3(BJ)": -0.67, "rev-vdW-DF2": -0.59, "RPBE": -0.47, "ωB97M-V": -0.63}, {"member": "α-AlF₃(01-12) at its fivefold site", "note": "F* + TiCl₄ → Cl* + TiFCl₃. Once the gas had left, the ligand moved to another atom. A first search with the ligand held on the reacting atom put it 0.6 eV higher in r²SCAN+rVV10. Its own record lists a doubt.", "r²SCAN+rVV10": 0.14, "HSE06-D3(BJ)": 0.11, "rev-vdW-DF2": 0.14, "RPBE": 0.17, "ωB97M-V": 0.07}, {"member": "α-AlF₃(01-12) at its sixfold site", "note": "F* + TiCl₄ → Cl* + TiFCl₃. Its own record lists a doubt.", "r²SCAN+rVV10": 0.14, "HSE06-D3(BJ)": 0.11, "rev-vdW-DF2": 0.14, "RPBE": 0.17, "ωB97M-V": 0.07}, {"member": "α-AlF₃(01-12) with one added AlF₃ unit", "note": "F* + TiCl₄ → Cl* + TiFCl₃. Its own record lists a doubt.", "r²SCAN+rVV10": 0.1, "HSE06-D3(BJ)": 0.08, "rev-vdW-DF2": 0.11, "RPBE": 0.05, "ωB97M-V": 0.05}, {"member": "α-AlF₃(11-20)", "note": "F* + TiCl₄ → Cl* + TiFCl₃. Its own record lists a doubt.", "r²SCAN+rVV10": 0.06, "HSE06-D3(BJ)": 0.04, "rev-vdW-DF2": 0.07, "RPBE": 0.12, "ωB97M-V": 0.0}, {"member": "β-ZrF₄(-111)", "note": "F* + TiCl₄ → Cl* + TiFCl₃.", "r²SCAN+rVV10": 0.06, "HSE06-D3(BJ)": 0.05, "rev-vdW-DF2": 0.09, "RPBE": 0.1, "ωB97M-V": 0.06}, {"member": "β-ZrF₄(100)", "note": "F* + TiCl₄ → Cl* + TiFCl₃. Its own record lists a doubt.", "r²SCAN+rVV10": 0.04, "HSE06-D3(BJ)": 0.04, "rev-vdW-DF2": 0.07, "RPBE": 0.13, "ωB97M-V": 0.03}, {"member": "β-ZrF₄(100) with one added ZrF₄ unit", "note": "F* + TiCl₄ → Cl* + TiFCl₃. The surfaces before and after are each in the lowest form that was found with the ligand on that atom, and not the path's own. Any moves count from a rebuilt surface, 0.06 eV below the prepared one in r²SCAN+rVV10, in which the Zr atom has 6 F as neighbours. r²SCAN+rVV10 chose those forms, and in rev-vdW-DF2, RPBE and HSE06-D3(BJ) the path's own starting surface is lower, and in rev-vdW-DF2, RPBE and HSE06-D3(BJ) the path's own product is lower. Its own record lists a doubt.", "r²SCAN+rVV10": 0.04, "rev-vdW-DF2": 0.07, "RPBE": 0.08, "HSE06-D3(BJ)": 0.04, "ωB97M-V": 0.04}], "agreement": {"margin": 0.03, "all methods but RPBE": {"on_each_member's_sign": {"agree": 31, "disagree": 1, "too_close_to_tell": 10}, "on_each_pair's_order": {"agree": 702, "disagree": 18, "too_close_to_tell": 141}}, "all methods": {"on_each_member's_sign": {"agree": 28, "disagree": 6, "too_close_to_tell": 8}, "on_each_pair's_order": {"agree": 651, "disagree": 53, "too_close_to_tell": 157}}, "HSE06-D3(BJ) against r²SCAN+rVV10": {"on_each_member's_sign": {"agree": 33, "disagree": 1, "too_close_to_tell": 8}, "on_each_pair's_order": {"agree": 741, "disagree": 8, "too_close_to_tell": 112}, "mean_difference": -0.044, "mean_absolute_difference_as_percent_of_the_mean_size": 17.7, "mean_absolute_difference_in_changes_between_members_as_percent_of_their_mean_size": 12.9}, "rev-vdW-DF2 against r²SCAN+rVV10": {"on_each_member's_sign": {"agree": 35, "disagree": 0, "too_close_to_tell": 7}, "on_each_pair's_order": {"agree": 752, "disagree": 1, "too_close_to_tell": 108}, "mean_difference": 0.0195, "mean_absolute_difference_as_percent_of_the_mean_size": 10.7, "mean_absolute_difference_in_changes_between_members_as_percent_of_their_mean_size": 10.4}, "ωB97M-V against r²SCAN+rVV10": {"on_each_member's_sign": {"agree": 31, "disagree": 0, "too_close_to_tell": 10}, "on_each_pair's_order": {"agree": 707, "disagree": 0, "too_close_to_tell": 113}, "mean_difference": -0.0495, "mean_absolute_difference_as_percent_of_the_mean_size": 17.1, "mean_absolute_difference_in_changes_between_members_as_percent_of_their_mean_size": 7.6}, "RPBE against r²SCAN+rVV10": {"on_each_member's_sign": {"agree": 32, "disagree": 3, "too_close_to_tell": 7}, "on_each_pair's_order": {"agree": 694, "disagree": 26, "too_close_to_tell": 141}, "mean_difference": 0.0879, "mean_absolute_difference_as_percent_of_the_mean_size": 32.2, "mean_absolute_difference_in_changes_between_members_as_percent_of_their_mean_size": 20.7}}}]}